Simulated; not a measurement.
{"formula": "LaSiO3F", "space_group": "P-62c", "property": "surface energy and band edges", "of": {"face": "(1 0 -1 1)", "terminations": ["F (out of OF), with O (out of SiO) at 0.25 Å, La at 0.52 Å, SiO at 1.40 Å, 2 O at 1.57 Å, La at 2.06 Å, Si (out of SiO) at 2.38 Å and OF at 2.54 Å beneath it as cut", "O (out of SiO), with LaSiOF (out of LaSi2O2F) at 1.10 Å, 2 O at 1.32 Å, Si (out of SiO) at 2.13 Å, O (out of OF) at 2.26 Å and 2 O at 2.62 Å beneath it as cut"]}, "method": {"name": "r²SCAN on a slab", "program": "dft"}, "notes": ["The cut isn't flat, but goes round some atoms.", "The cut breaks 16.9 La–O (2.48 to 2.91 Å) and 4.5 La–F (2.43 to 2.52 Å) bonds per nm², for the two new faces together.", "The slab's two sides differ, so its energy and stress are their means, and any pair of numbers is in the order of the terminations.", "The slab is bare and stoichiometric. A learned potential (PET-OMat) chose its cut.", "The remaining notes are on the crystal's structure and ground state.", "The gap in r²SCAN is typically 20 to 30% too narrow, by our tests."], "caution": "Some of these results are doubtful; see the notes after them.", "structure": {"cell": {"a": 7.082, "c": 10.892}, "sites": [["La", "6g", 0.3558, 0, 0], ["Si", "6h", 0.0468, 0.7751, 0.25], ["O", "6h", 0.2351, 0.0414, 0.25], ["O", "12i", 0.0772, 0.6815, 0.1232], ["F", "2a", 0, 0, 0], ["F", "4f", "1/3", "2/3", 0.5749]], "relaxed_in": "r²SCAN", "starting_structure": "a measured one from the Crystallography Open Database", "slab": {"atoms": 108, "thickness_A": 16.0, "surface_cell": {"a": 7.08, "b": 12.99, "gamma": 74.2}}}, "values": {"mean_surface_energy_J_per_m2": null, "ionisation_energy_eV": null, "electron_affinity_eV": null}, "ground_state": {"method": "r²SCAN", "program": "dft", "energy_above_hull_meV_per_atom": 0, "magnetic_order": "none"}, "notes_on_the_results": {"notes": ["As cut, the slab has an electric field inside, from a polar cut or from charge that passes between its sides, and it wasn't relaxed. Another termination of this face needn't have one. Such a field tilts a slab's levels, and makes its energy depend on its thickness. So its figures are unreliable, and none is given as a value."], "on_the_method": {"known_error": "None applies, since it gives no value."}}, "run_times": {"this_property": ["The learned potential PET-OMat, first guess at the structure, which DFT may not use (36 atoms): 10 s on 4 vCPUs (Intel Xeon).", "The learned potential PET-OMat, screening and relaxations of candidate slabs, 6 runs: from 17 s (at most 128 atoms) to 13 min (at most 200 atoms, 7 faces) on 16 vCPUs, summing to 32 min.", "r²SCAN relaxation in a fixed cell (72 atoms, 6 k-points, cell with vacuum, 7 steps): 3.2 min on 4 vCPUs (Intel Xeon 6975P-C).", "r²SCAN relaxation in a fixed cell (144 atoms, 4 k-points, cell with vacuum, 7 steps): 9 s on one H100 GPU.", "r²SCAN single point, 4 runs: from 22 s (36 atoms, 24 k-points) to 2.0 min (36 atoms, 36 k-points) on 4 vCPUs (AMD EPYC), summing to 3.5 min.", "r²SCAN single point (144 atoms, 4 k-points, cell with vacuum): 64 s on 16 vCPUs (AMD EPYC).", "r²SCAN relaxation in a fixed cell, 4 runs (cell with vacuum): from 63 s (108 atoms, 6 k-points, 8 steps) to 4.5 min (216 atoms, 4 k-points, 7 steps) on 16 vCPUs (AMD EPYC), summing to 9.8 min.", "r²SCAN single point, 18 runs: from 17 s (108 atoms, 2 k-points, cell with vacuum) to 13 min (180 atoms, 32 k-points, cell with vacuum) on 16 vCPUs (AMD EPYC), summing to 64 min.", "r²SCAN single point (36 atoms, 30 k-points): 45 s on 4 vCPUs (AMD EPYC).", "r²SCAN single point with band energies, 3 runs (cell with vacuum): from 97 s (108 atoms, 6 k-points, bands at 14 k-points) to 7.8 min (216 atoms, 4 k-points, bands at 12 k-points) on 16 vCPUs (AMD EPYC), summing to 15 min.", "r²SCAN single point with band energies (36 atoms, 18 k-points, bands at 1 k-point): 15 s on 4 vCPUs (AMD EPYC).", "HSE06 single point (36 atoms, 18 k-points): 26 s on 16 vCPUs (AMD EPYC).", "HSE06 single point, 2 runs (cell with vacuum): 85 s (72 atoms, 4 k-points) and 87 s (108 atoms, 2 k-points) on 16 vCPUs (AMD EPYC).", "Together these used 34 vCPU-hours and 9 s of an H100.", "These runs were for 7 cuts of its faces together."]}}